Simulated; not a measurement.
{"formula": "Ac2BiH3", "space_group": "C2/m", "property": "electric field gradients and quadrupole couplings", "method": {"name": "r²SCAN", "program": "dft", "known_error": "In our tests on 74 crystals, 83 quadrupole couplings of various elements lay typically 10% from the measured ones, and within 25% four times in five, though small ones can be far off."}, "notes": ["The gradients are for atoms at rest. Vzz is the tensor's principal value of largest size. A coupling is the size of eQVzz/h, for the isotope's tabulated quadrupole moment Q (Stone, IAEA, INDC(NDS)-0833, 2021, and for Bi arXiv:2503.19488). A site's number counts its element's sites in the structure's order. The gradients are calculated with harder PAW data than usual, which can change the gradients at elements other than Bi by about a tenth.", "Spin–orbit coupling is left out, which can move the gradients at and beside Bi. In our tests it moved some heavy elements' by next to nothing, and Bi's in Bi₂Se₃ by over half.", "Our tests had no ²H.", "The remaining notes are on the crystal's structure and ground state.", "Without spin–orbit coupling, the gap in r²SCAN of a compound of Pb, Bi or Po can be far wider than the real one, as it is in PbTe and Bi₂Te₃.", "With spin–orbit coupling a gap in r²SCAN is usually too narrow, so it needn't be nearer the real one than the gap without."], "caution": "Some of these results are doubtful; see the notes after them.", "structure": {"cell": {"a": 16.683, "b": 4.363, "c": 7.901, "beta": 114.81}, "sites": [["Ac", "4i", 0.0276, 0, 0.2652], ["Ac", "4i", 0.2961, 0, 0.3107], ["Bi", "4i", 0.3681, 0, 0.9513], ["H", "4i", 0.0946, 0, 0.6202], ["H", "4i", 0.193, 0, 0.4776], ["H", "4i", 0.4371, 0, 0.5819]], "relaxed_in": "r²SCAN", "starting_structure": "a calculated one from the Alexandria database"}, "values": {"sites": {"Ac1": {"Vzz_1e21_V_per_m2": 10.4, "asymmetry": 0.93}, "Ac2": {"Vzz_1e21_V_per_m2": -10.3, "asymmetry": 0.06}, "Bi": {"Vzz_1e21_V_per_m2": 12.0, "asymmetry": 0.24, "Vzz_axis": "along its bonds to Ac and H", "isotope": "209Bi", "quadrupole_coupling_size_MHz": 122, "highest_NQR_line_MHz": 20.2}, "H1": {"Vzz_1e21_V_per_m2": 0.106, "asymmetry": 0.71, "isotope": "2H", "quadrupole_coupling_size_MHz": 0.0073, "highest_NQR_line_MHz": 0.0068}, "H2": {"Vzz_1e21_V_per_m2": 0.1, "asymmetry": 0.28, "isotope": "2H", "quadrupole_coupling_size_MHz": 0.0069, "highest_NQR_line_MHz": 0.0057}, "H3": {"Vzz_1e21_V_per_m2": -0.38, "asymmetry": 0.19, "isotope": "2H", "quadrupole_coupling_size_MHz": 0.026, "highest_NQR_line_MHz": 0.021}}}, "ground_state": {"method": "r²SCAN", "program": "dft", "energy_above_hull_meV_per_atom": 21, "magnetic_order": "none"}, "notes_on_the_results": {"notes": ["By Löwdin's projections, Bi's p orbital along the axis of Vzz holds 1.21 electrons, and the two across it 1.24 each on average. These counts move charge from anions to cations, so they compare only between sites with like neighbours, and to about 0.03 electron. In our tests an imbalance of under 0.2 electron followed the gradient poorly.", "Where the asymmetry is near 1, Vzz's sign and axis say little."]}, "run_times": {"this_property": ["r²SCAN single point with electric field gradients (12 atoms, 160 k-points, 800 eV cutoff): 80 s on 4 vCPUs (Intel Xeon).", "r²SCAN single point (12 atoms, 160 k-points): 54 s on 4 vCPUs (Intel Xeon).", "Together these used 8.9 vCPU-minutes."]}}